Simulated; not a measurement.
{"formula": "Cd4ZnO5", "space_group": "I4", "property": "band gap", "method": {"name": "HSE06, without phonons or spin–orbit coupling, but for the values that name the coupling", "program": "dft", "known_error": "In our tests on 31 oxides and halides of Zn, Cd, Ga, In, Ge, Sn or Sb, HSE06's gap was nearly always narrower than the measured one, by 0.55 eV on average."}, "notes": ["Coordinates of k are in the reciprocal axes of the conventional cell."], "values": {"band_gap_eV": 1.05, "gap_type": "indirect", "valence_top_at": "zone-boundary point k = (0.5, 0, 0.5)", "conduction_bottom_at": "Γ", "least_direct_gap_eV": 2.24, "least_direct_gap_at": "Γ", "band_gap_with_spin_orbit_eV": 1.04}, "measured": ["Measured on Cd0.8Zn0.2O (alloy, Fm-3m): optical gap 2.52 eV (film, Optical gap)."], "structure": {"cell": {"a": 7.285, "c": 4.677}, "sites": [["Cd", "8c", 0.0985, 0.2977, 0], ["Zn", "2a", 0, 0, 0.4823], ["O", "2a", 0, 0, 0.0239], ["O", "8c", 0.0885, 0.2823, 0.5037]], "relaxed_in": "r²SCAN", "starting_structure": "a calculated one from the Alexandria database"}, "ground_state": {"method": "r²SCAN", "program": "dft", "energy_above_hull_meV_per_atom": 51, "band_gap_eV": 0.21, "magnetic_order": "none"}, "notes_on_the_results": {"notes": ["The gap with spin–orbit coupling is HSE06's, less the 0.01 eV that the coupling takes from the gap in r²SCAN on this structure."]}, "run_times": {"this_property": ["HSE06 single point with band energies (10 atoms, 6×6×6 k-mesh, bands at 1 k-point): 28 s on 16 vCPUs (AMD EPYC).", "r²SCAN+SOC single point with band energies (10 atoms, 160 k-points, with a search for the band edges over many further k-points): 22 s on 16 vCPUs (AMD EPYC).", "Together these used 13 vCPU-minutes.", "Of these, the runs added for a study of the band edges with spin–orbit coupling (methods run: r²SCAN+SOC) used 5.9 vCPU-minutes.", "A calculation may also rest on runs that weren't added for it."]}}